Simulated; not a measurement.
{"formula": "Na3NiSc2O6", "space_group": "C2/m", "property": "relaxed structure and formation energy", "method": {"name": "r²SCAN+U (U = 2.4 eV on Ni)", "program": "dft", "known_error": "On oxides and halides with a U in our tests, it missed measured formation enthalpies by 0.03 eV per atom and volumes by 1% on average. Its competing phases and elements may have used any of our builds. Put on one zero, their energies agreed within 0.13 meV per atom in nine of ten, but about one magnetic run in fifty ended in another state."}, "notes": ["A learned potential took the relaxation's first steps, and DFT finished it. No distortion of lower symmetry was looked for, except any that an order of spins or orbitals brings, so the crystal may be unstable against one.", "The hull is built from a list of measured and predicted phases of these elements, in the same method. Most of those were relaxed by a learned potential and then loosely by DFT, which in a few left the potential's cell as it was.", "The energies of the metals with a U, and of O₂, F₂ and Cl₂, each have a shift that is fitted to measured formation enthalpies.", "A label such as Na1 counts that element's sites, in the structure's order.", "The formation energy is relative to bcc Na, Ni's fitted energy, hcp Sc (ferromagnetic in r²SCAN, unlike the real metal; the moments lower that metal by about 40 meV per Sc atom) and O₂'s fitted energy.", "Our list of phases has no other structure of this formula, so none was compared.", "Its gap is called direct or indirect in the zone of the magnetic cell, which is twice as large as the crystal's primitive cell and folds its bands.", "In our tests on oxides, the gap in r²SCAN with a U missed measured ones by 0.5 eV on average, and was about as often too wide as too narrow.", "r²SCAN+U can choose the wrong magnetic order, or give one to a crystal that really has none."], "caution": "Some of these results are doubtful; see the notes after them.", "structure": {"cell": {"a": 5.297, "b": 9.313, "c": 5.638, "beta": 107.53}, "sites": [["Na", "2a", 0, 0, 0], ["Na", "4g", 0, 0.337, 0], ["Ni", "2d", 0, 0.5, 0.5], ["Sc", "4h", 0, 0.1698, 0.5], ["O", "4i", 0.2553, 0, 0.6932], ["O", "8j", 0.2353, 0.3357, 0.7096]], "relaxed_in": "r²SCAN+U (U = 2.4 eV on Ni)", "before_relaxation": {"source": "a calculated one from the Alexandria database", "space_group": "C2/m", "cell": {"a": 5.405, "b": 9.376, "c": 5.739, "beta": 108.17}, "sites": [["Na", "2a", 0, 0, 0], ["Na", "4g", 0, 0.3372, 0], ["Ni", "2d", 0, 0.5, 0.5], ["Sc", "4h", 0, 0.1672, 0.5], ["O", "4i", 0.2429, 0, 0.7014], ["O", "8j", 0.2309, 0.3369, 0.7044]]}}, "values": {"formation_energy_eV_per_atom": -2.533, "energy_above_hull_meV_per_atom": 45, "band_gap_eV": 0.75, "gap_is_direct": false, "least_direct_gap_eV": 0.79, "density_g_per_cm3": 3.93, "volume_Å3_per_atom": 11.05, "magnetic_order": "antiferromagnetic", "kind_of_order_is_decided_in_this_method": false, "net_moment_μB_per_formula_unit": 0.0, "dimensions_of_bonding": 3, "is_polar": false, "nearest_neighbours_Å": {"Ni–O": 1.93, "Sc–O": 2.09, "Na–O": 2.34}, "neighbours": {"Na1": "6 O (4 at 2.37 and 2 at 2.50 Å) [NaO₆ octahedron, angles 81 to 99°]", "Na2": "6 O (2 at 2.34, 2 at 2.37 and 2 at 2.42 Å) [NaO₆ octahedron, angles 77 to 103°]", "Ni": "6 O (2 at 1.93 and 4 at 2.10 Å) [NiO₆ octahedron, angles 86 to 94°]", "Sc": "6 O (2 at 2.09, 2 at 2.11 and 2 at 2.15 Å) [ScO₆ octahedron, angles 81 to 97°]", "O1": "1 Ni at 1.93 Å, 2 Sc at 2.15 Å and 3 Na (2 at 2.37 and 1 at 2.50 Å)", "O2": "2 Sc at 2.09 and 2.11 Å, 1 Ni at 2.10 Å and 3 Na (1 at 2.34, 1 at 2.37 and 1 at 2.42 Å)"}, "shortest_distances_of_other_pairs_Å": {"Na–Na": 3.04, "Sc–Sc": 3.04, "Ni–Sc": 3.08, "Na–Ni": 3.2, "Na–Sc": 3.22}, "lowest_mixture_of_other_formulas": [{"formula": "NaScO2", "space_group": "R-3m", "share_of_atoms": 0.667, "formation_energy_eV_per_atom": -3.188, "structure_is_from": "the Materials Project"}, {"formula": "NaNiO2", "space_group": "C2/m", "share_of_atoms": 0.333, "formation_energy_eV_per_atom": -1.359, "structure_is_from": "the Materials Project"}], "energy_above_that_mixture_meV_per_atom": 45}, "notes_on_the_results": {"notes": ["The lowest orders that were compared lie within 1 meV per magnetic atom of each other, so in this method the crystal would order only below about 10 K, if at all, unless other pairs of spins couple more strongly.", "Through its 6 O, each Na shares edges with 6 Na, 2 Ni and 4 Sc, and corners with 2 Ni and 4 Sc. Through its 6 O, Ni shares edges with 6 Na and 6 Sc, and corners with 6 Na. Through its 6 O, Sc shares edges with 6 Na, 3 Ni and 3 Sc, and corners with 6 Na.", "The magnetic order is undecided, since the lowest states are too close to rank with confidence.", "The gap depends on the order: in r²SCAN+U and on the same k-points, another state, with a net moment of 1.0 μB per formula unit, has a gap that is 0.19 eV narrower.", "Occupations of the d shells' natural orbitals, out of 1 for each spin, with U = 2.4 eV on Ni: Ni, majority 1.00 × 4, 0.64 and minority 1.00 × 3, 0.33, 0.23.", "The electrons with a U may settle in several states, and this is the lowest that a search found in this cell."]}, "run_times": {"relaxation_and_ground_state": ["The learned potential PET-OMat, first guess at the structure, which DFT may not use (12 atoms): 10 s on 4 vCPUs (AMD EPYC).", "r²SCAN+U single point, 8 runs (12 atoms): from 5 s (180 k-points, light settings) to 9 s (180 k-points, spin-polarised, light settings) on 4 vCPUs (AMD EPYC), summing to 60 s.", "r²SCAN+U single point, 9 runs (spin-polarised): from 7 s (24 atoms, 80 k-points, light settings) to 41 s (24 atoms, 144 k-points) on 16 vCPUs, summing to 2.1 min.", "r²SCAN+U search for the lowest filling of the orbitals, 3 runs (spin-polarised, light settings): from 9 s (24 atoms, 12 k-points) to 21 s (12 atoms, 3×3×3 k-mesh) on 4 vCPUs (AMD EPYC), summing to 49 s.", "r²SCAN+U relaxation (12 atoms, 180 k-points, spin-polarised, 7 steps): 16 s on 16 vCPUs (Intel Xeon).", "r²SCAN+U single point with band energies, 2 runs (24 atoms, 144 k-points, spin-polarised): 23 s (bands at 67 k-points) and 36 s (bands at 275 k-points) on 16 vCPUs (AMD EPYC).", "Together these used 62 vCPU-minutes."]}}